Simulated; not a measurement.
{"formula": "YAgS2", "space_group": "P3m1", "property": "infrared spectrum", "method": {"name": "r²SCAN, from the harmonic vibrations at Γ and the Born charges", "program": "dft", "known_error": "In our tests of r²SCAN on 200 measured infrared and Raman lines of 41 crystals, half of the frequencies were within 1.6% and nine in ten within 7%, soft ones worst, but no intensity was compared with a measurement."}, "notes": ["By symmetry, the optical modes are 3A1 + 3E, seen in both Raman and infrared spectra.", "Only a few kinds of bond are examined in naming a mode's motion, so it may also stretch others.", "The lines are at their harmonic, transverse frequencies. Stability away from Γ wasn't calculated. Intensities are areas, averaged over directions and for a mole of the formula as it's written. A relative one has the largest as 100. Brackets give the direction of the field that is absorbed. Only the main shares of the kinetic energy are given.", "The remaining notes are on the crystal's structure and ground state.", "r²SCAN puts Cu's and Ag's filled d levels too high, so such a compound's gap is typically 0.6 to 1.1 eV too narrow, and can close."], "caution": "The crystal's structure or ground state is in some doubt; see the notes after the results.", "structure": {"cell": {"a": 4.033, "c": 6.634}, "sites": [["Ag", "1a", 0, 0, 0], ["Y", "1b", "1/3", "2/3", 0.4217], ["S", "1a", 0, 0, 0.6283], ["S", "1c", "2/3", "1/3", 0.1869]], "relaxed_in": "r²SCAN", "starting_structure": "a calculated one from the Open Quantum Materials Database"}, "values": {"infrared_active_lines": 6, "strongest_line_cm-1": 192, "its_intensity_km_per_mol": 1126, "total_intensity_km_per_mol": 1620, "highest_polar_longitudinal_frequency_cm-1": 342, "lines": [{"frequency_cm-1": 53, "symmetry": "E (⊥ c)", "relative_intensity": 0, "raman_active": true, "kinetic_energy": "Ag 57%, Y 30%"}, {"frequency_cm-1": 133, "symmetry": "A1 (∥ c)", "relative_intensity": 0, "raman_active": true, "kinetic_energy": "Ag 56%, Y 31%"}, {"frequency_cm-1": 192, "symmetry": "E (⊥ c)", "relative_intensity": 100, "raman_active": true, "kinetic_energy": "S 72%, Y 27%", "motion": "stretches Ag–S"}, {"frequency_cm-1": 225, "symmetry": "E (⊥ c)", "relative_intensity": 14, "raman_active": true, "kinetic_energy": "S 90%"}, {"frequency_cm-1": 247, "symmetry": "A1 (∥ c)", "relative_intensity": 20, "raman_active": true, "kinetic_energy": "S 70%, Y 30%"}, {"frequency_cm-1": 320, "symmetry": "A1 (∥ c)", "relative_intensity": 10, "raman_active": true, "kinetic_energy": "S 93%", "motion": "stretches Ag–S"}]}, "ground_state": {"method": "r²SCAN", "program": "dft", "energy_above_hull_meV_per_atom": 8, "magnetic_order": "none"}, "notes_on_the_results": {"notes": ["The Born charges, as means over directions and each element's atoms, are 1.02 for Ag, 3.83 for Y and −2.42 for S. A line's dipole needn't follow from the mean Born charges, since their principal values run from 2.87 to 4.31 for Y and from −2.81 to −1.85 for S.", "The remaining notes are on the crystal's structure and ground state.", "The crystal lies 8 meV per atom above another structure of this formula, one built by analogy with a form of YCuS₂, in space group Pnma."]}, "run_times": {"this_property": ["r²SCAN DFPT Γ-point phonons, permittivity and Born charges with their ground state (4 atoms, 196 k-points, further k-points of its own for the field's response): 35 s on 4 vCPUs (AMD EPYC)."]}}